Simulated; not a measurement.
{"formula": "SrIrGa4", "space_group": "Pmma", "property": "electric field gradients and quadrupole couplings", "method": {"name": "r²SCAN", "program": "our DFT code", "known_error": "In our tests on 74 crystals, 83 quadrupole couplings of various elements lay typically 10% from the measured ones, and within 25% four times in five, though small ones can be far off."}, "notes": ["The gradients are for atoms at rest. Vzz is the tensor's principal value of largest size. A coupling is the size of eQVzz/h, for the isotope's tabulated quadrupole moment Q (Stone, IAEA, INDC(NDS)-0833, 2021). A site's number counts its element's sites in the structure's order. The gradients are calculated with harder PAW data than usual, which can change the gradients at elements other than Ir by about a tenth.", "Spin–orbit coupling is left out, which can move the gradients at and beside Ir. In our tests it moved some heavy elements' by next to nothing, and Bi's in Bi₂Se₃ by over half.", "The gradient at Ir is less sure than the known error says. In our repeats of gradients over 0.3 × 10²¹ V/m² that passed our other checks, our DFT code's and VASP's sizes differed by over a quarter at 17 of 48 sites of Ni and 12 of 44 of Ir, against 4% of all others."], "caution": "Some of these results are doubtful; see the notes after them.", "structure": {"cell": {"a": 7.876, "b": 4.094, "c": 7.253}, "sites": [["Sr", "2e", 0.25, 0, 0.3839], ["Ir", "2e", 0.25, 0, 0.8163], ["Ga", "2a", 0, 0, 0], ["Ga", "2f", 0.25, 0.5, 0.0552], ["Ga", "4j", 0.0672, 0.5, 0.7018]], "relaxed_in": "r²SCAN", "starting_structure": "a calculated one, made by putting other elements into a structure from the Materials Project or the Crystallography Open Database and relaxing it with the learned potential PET-OMat"}, "values": {"sites": {"Sr": {"Vzz_1e21_V_per_m2": -4.23, "asymmetry": 0.97, "isotope": "87Sr", "quadrupole_coupling_size_MHz": 31.2, "highest_NQR_line_MHz": 4.79}, "Ga1": {"Vzz_1e21_V_per_m2": -20.1, "asymmetry": 0.14, "isotope": "69Ga", "quadrupole_coupling_size_MHz": 83.2, "highest_NQR_line_MHz": 41.7}, "Ga2": {"Vzz_1e21_V_per_m2": 4.49, "asymmetry": 0.11, "isotope": "69Ga", "quadrupole_coupling_size_MHz": 18.6, "highest_NQR_line_MHz": 9.3}, "Ga3": {"Vzz_1e21_V_per_m2": 7.56, "asymmetry": 0.64, "isotope": "69Ga", "quadrupole_coupling_size_MHz": 31.3, "highest_NQR_line_MHz": 16.6}}}, "ground_state": {"method": "r²SCAN", "program": "our DFT code", "energy_above_hull_meV_per_atom": 37, "magnetic_order": "none"}, "notes_on_the_results": {"notes": ["At Ir, a coarser mesh of k-points changes the gradient by 19%.", "By Löwdin's projections, Ir's d orbitals hold 8.08 electrons, and dxy + dx²−y² − (dxz + dyz)/2 − dz² is +0.07, with z along the axis of Vzz. These counts move charge from anions to cations, so they compare only between sites with like neighbours, and to about 0.03 electron. A positive imbalance makes Vzz more positive, but uneven p orbitals, which aren't counted, often outweigh it.", "At Sr, Ga1, Ga2 and Ga3, a coarser mesh of k-points may change the gradient by up to a quarter, or by 0.04 × 10²¹ V/m² where it is small.", "Where the asymmetry is near 1, Vzz's sign and axis say little."]}, "run_times": {"this_property": ["Our DFT code, r²SCAN single point with electric field gradients (12 atoms, 792 k-points, 800 eV cutoff): 63 s on 16 vCPUs (AMD EPYC).", "Our DFT code, r²SCAN single point with electric field gradients (12 atoms, 360 k-points, 800 eV cutoff): 1.7 min on 4 vCPUs (AMD EPYC).", "Our DFT code, r²SCAN single point (12 atoms, 360 k-points): 49 s on 4 vCPUs (AMD EPYC).", "Together these used 27 vCPU-minutes."]}}